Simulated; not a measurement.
{"formula": "DyRh3C", "space_group": "Pm-3m", "property": "Seebeck coefficient against doping and temperature", "of": {"carriers": "holes"}, "method": {"name": "Boltzmann equation at a constant relaxation time, on r²SCAN's bands with spin–orbit coupling", "program": "VASP 6.6.1 and BoltzTraP2 26.3.1", "known_error": "In our tests on six undoped semimetals at 300 K, it had the wrong sign in four, and missed the measured coefficients by 9 to 177 μV/K. In later tests with our DFT code on ScAs and WSi₂, whose bands overlap by over 1 eV, it had the right signs, and missed their small coefficients by up to 7 μV/K. Our only test on a doped crystal whose bands overlap by over 0.1 eV in r²SCAN was Cu₃SbSe₄, which is really a semiconductor, and there it missed measured coefficients by up to 340 μV/K."}, "notes": ["The bands are VASP's, with its own PAW files, since our DFT code can't give spin–orbit coupling with the PAW files that we made to hold 4f in the core. So their gap without the coupling can differ from the ground state's.", "Each mass is that of one parabolic band with as many holes and the same conductivity or Seebeck coefficient. Those are of the holes alone, and count the undoped crystal's own among them.", "While one sign of carrier conducts, the coefficient depends on how the relaxation time changes with energy, and not on its length. The second set of values has scattering in proportion to the density of states, which in doped crystals missed measurements by more, nearly always falling short, and sometimes had the wrong sign. Among undoped semimetals it had the measured sign in CoSi, NbP, NbAs, TaAs and ScAs, but on r²SCAN's bands not in Fe₂VAl.", "Doping only moves the Fermi level in the static crystal's bands, which is crude at 10²¹ per cm³. Phonon drag and polarons are left out, and whether the crystal can be so doped or so heated isn't calculated.", "The remaining notes are on the crystal's structure and ground state.", "Dy is calculated as trivalent, with its 4f electrons held in the core, so their moment and levels are left out. Its PAW file is pslibrary's, regenerated with an added f projector that was set by agreement with VASP."], "caution": "Some of these results are doubtful; see the notes after them.", "values": {"net_doping_per_cm3": [1e+18, 1e+19, 1e+20, 1e+21], "seebeck_coefficient_microvolt_per_K": {"300 K": [-10, -10, -9, 17], "600 K": [-12, -12, -10, 25], "900 K": [-7, -7, -4, 28]}, "seebeck_coefficient_with_scattering_by_density_of_states_microvolt_per_K": {"300 K": [10, 10, 12, -16], "600 K": [29, 29, 31, 2], "900 K": [26, 26, 25, 2]}, "conductivity_over_relaxation_time_1e18_per_ohm_m_s": {"300 K": [85, 85, 83, 81], "600 K": [87, 86, 85, 86], "900 K": [92, 92, 92, 94]}, "undoped_seebeck_coefficient_microvolt_per_K": {"300 K": -10, "600 K": -12, "900 K": -7}, "undoped_seebeck_coefficient_with_scattering_by_density_of_states_microvolt_per_K": {"300 K": 10, "600 K": 29, "900 K": 26}, "undoped_conductivity_over_relaxation_time_1e18_per_ohm_m_s": {"300 K": 85, "600 K": 87, "900 K": 92}, "undoped_carriers_of_each_sign_per_cm3": {"300 K": 6.9e+20, "600 K": 7.2e+20, "900 K": 8.6e+20}, "fermi_level_below_the_valence_band_top_eV": {"300 K": [1.02, 1.03, 1.04, 1.2], "600 K": [1.03, 1.03, 1.04, 1.16], "900 K": [1.03, 1.03, 1.04, 1.13]}, "conductivity_mass_in_electron_masses": {"300 K": [0.31, 0.31, 0.31, 0.36], "600 K": [0.32, 0.32, 0.33, 0.41], "900 K": [0.36, 0.37, 0.37, 0.47]}, "seebeck_mass_in_electron_masses": {"300 K": [0.25, 0.25, 0.25, 0.68], "600 K": [0.31, 0.31, 0.33, 0.76], "900 K": [0.46, 0.46, 0.49, 0.86]}, "highest_power_factor_over_relaxation_time_1e10_W_per_m_K2_s": {"300 K": 2.3, "600 K": 5.2, "900 K": 7.6}, "doping_at_that_power_factor_per_cm3": {"300 K": 1e+21, "600 K": 1e+21, "900 K": 1e+21}, "seebeck_coefficient_at_that_power_factor_microvolt_per_K": {"300 K": 17, "600 K": 25, "900 K": 28}, "overlap_of_these_bands_eV": 1.17}, "structure": {"cell": {"a": 4.143}, "sites": [["Dy", "1a", 0, 0, 0], ["Rh", "3c", 0, 0.5, 0.5], ["C", "1b", 0.5, 0.5, 0.5]], "relaxed_in": "r²SCAN", "starting_structure": "a calculated one from the Materials Project"}, "ground_state": {"method": "r²SCAN", "program": "our DFT code", "energy_above_hull_meV_per_atom": 17, "magnetic_order_without_4f_moments": "none"}, "notes_on_the_results": {"notes": ["The undoped crystal's own electrons and holes change the coefficient by 10 μV/K or more up to 10²⁰ per cm³ at 300 K, up to 10²⁰ at 600 K and up to 10²¹ at 900 K, and the second set's often at heavier doping and lower temperature too. Those values, of which some even have their sign reversed, hang on the overlap, and on giving electrons and holes the same relaxation time. r²SCAN can close a real gap. In our DFT code and without spin–orbit coupling, HSE06 gives these bands no gap.", "The bands have an overlap of 1.17 eV, against an overlap of 1.42 eV without spin–orbit coupling. A narrow gap or an overlap can change much with the method, and these results with it. The 4f electrons of Dy are held in the core. That leaves out their moments, which would scatter the carriers, and their levels, which may lie in the gap and trap them.", "Within 0.3 eV of their top, the valence bands have maxima at R (one valley). Valleys with a barrier of under 15 meV between them count as one.", "BoltzTraP2 interpolated the bands from 698 k-points that symmetry leaves distinct, and misses further points in and around the overlap by about 1 meV.", "If the real crystal has a gap, even HSE06 may leave it too narrow or closed, since the structure was relaxed without one, which can move the bonds that set it.", "The undoped values hang on the overlap, and the coefficient above all on the assumption that electrons and holes have the same relaxation time. At 300, 600 and 900 K the two sets disagree even in its sign, so the bands alone don't settle it.", "The highest power factor is sought among the dopings of 10¹⁷ to 10²¹ per cm³ that give the coefficient the carriers' own sign, and leave the Fermi level within 0.5 eV of the overlap. At 300, 600 and 900 K it is still rising at one of those limits. At 300, 600 and 900 K its coefficient is under 100 μV/K in size, so the carriers' own conduction of heat would leave a poor thermoelectric."]}, "run_times": {"this_property": ["VASP, r²SCAN single point, 2 runs (5 atoms): 24 s (5×5×5 k-mesh, light settings) and 38 s (686 k-points) on 4 vCPUs.", "VASP, r²SCAN single point with band energies (5 atoms, 686 k-points, bands at 78 k-points): 1.7 min on 4 vCPUs (AMD EPYC).", "VASP, r²SCAN+SOC single point with band energies, 4 runs (5 atoms, 686 k-points): from 3.7 min (bands at 35 k-points) to 16 min (bands at 255 k-points) on 16 vCPUs (AMD EPYC), summing to 40 min.", "BoltzTraP2, band interpolation and Boltzmann transport (5 atoms, 9 bands, 698 irreducible k-points): 49 s on 4 vCPUs (Intel Xeon).", "BoltzTraP2, band interpolation and search for valleys (5 atoms, 9 bands, 698 irreducible k-points): 44 s on 4 vCPUs (Intel Xeon).", "Together these used 11 vCPU-hours."]}}